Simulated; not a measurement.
{"formula": "Rb2KPuF6", "space_group": "P2_1/c", "property": "magnetic ground state among collinear orders", "method": {"name": "r²SCAN+U (U = 1 eV on Pu)", "program": "dft", "known_error": "Our tests don't give its error for the magnetic order of a compound of Np or Pu, and it can choose the wrong order, or give one to a crystal that really has none."}, "notes": ["The moments are spins alone, and a site's is that within a sphere whose radius is about 0.4 of its atom's shortest bond.", "The values with spin–orbit coupling rest on a further run, with no atom moved and the spins started along c. All the others leave it out. A small change in an actinide's spin doesn't show that the coupling matters little.", "The moments on plutonium are the spins alone, without the orbital moment, which opposes the spin and is usually as large or larger. The real moments on plutonium, and their order, may be quite different, or they may vanish. With five 5f electrons plutonium's real moment is about 1 μB at most, and with six it is zero, so a larger spin here doesn't mean a larger real moment.", "This is the lowest state found from eight collinear starts.", "With spin–orbit coupling a gap in r²SCAN+U is usually too narrow, so it needn't be nearer the real one than the gap without."], "caution": "Some of these results are doubtful; see the notes after them.", "structure": {"cell": {"a": 6.597, "b": 6.781, "c": 11.255, "beta": 124.24}, "sites": [["Rb", "4e", 0.2261, 0.0499, 0.7455], ["K", "2a", 0, 0, 0], ["Pu", "2d", 0.5, 0, 0.5], ["F", "4e", 0.1691, 0.1919, 0.4477], ["F", "4e", 0.2487, 0.7323, 0.4361], ["F", "4e", 0.3739, 0.0489, 0.2677]], "relaxed_in": "r²SCAN+U (U = 1 eV on Pu)", "starting_structure": "a calculated one from the Alexandria database"}, "values": {"magnetic_order": "ferromagnetic", "kind_of_order_is_decided_in_this_method": false, "net_moment_μB_per_formula_unit": 5.0, "magnetisation_T": 0.28, "site_moments_μB": {"Pu": 4.37}, "with_spin_orbit": {"sizes_of_spin_moments_μB": {"Pu": 4.22}, "net_spin_moment_μB_per_formula_unit": 4.86}, "without_it_on_the_same_k_points": {"sizes_of_spin_moments_μB": {"Pu": 4.37}, "net_spin_moment_μB_per_formula_unit": 5.0}}, "ground_state": {"method": "r²SCAN+U", "program": "dft", "energy_above_hull_meV_per_atom": 30}, "notes_on_the_results": {"notes": ["The lowest orders that were compared lie within 1 meV per magnetic atom of each other, so in this method the crystal would order only below about 10 K, if at all, unless other pairs of spins couple more strongly.", "The magnetic order is undecided, since the lowest states are too close to rank with confidence. One of them has opposed spins and no net moment, and the values are for another.", "The electrons with a U may settle in several states, and this is the lowest that a search found in this cell."]}}